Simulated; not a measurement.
{"formula": "ZrP", "space_group": "P6_3/mmc", "property": "relaxed structure and formation energy", "method": {"name": "r²SCAN", "program": "dft", "known_error": "On compounds other than oxides and halides in our tests, it missed measured formation enthalpies by 0.06 eV per atom and volumes by 1.6% on average. Its competing phases and elements may have used any of our builds. Put on one zero, their energies agreed within 0.13 meV per atom in nine of ten, but about one magnetic run in fifty ended in another state."}, "notes": ["A learned potential took the relaxation's first steps, and DFT finished it. No distortion of lower symmetry was looked for, except any that an order of spins or orbitals brings, so the crystal may be unstable against one.", "The hull is built from a list of measured and predicted phases of these elements, in the same method. Most of those were relaxed by a learned potential and then loosely by DFT, which in a few left the potential's cell as it was.", "In our tests the cohesive energies of 22 transition metals missed by 0.4 eV per atom on average, and a compound carries its elements' errors in proportion.", "The states at the Fermi level are averaged over about 0.1 eV.", "A label such as P1 counts that element's sites, in the structure's order.", "The formation energy is relative to ω-Zr (lower in r²SCAN than its usual form) and black P (measured enthalpies usually start from red P or else from white P, which lies higher)."], "caution": "Some of these results are doubtful; see the notes after them.", "values": {"formation_energy_eV_per_atom": -1.557, "energy_above_hull_meV_per_atom": 0, "cohesive_energy_eV_per_atom": 6.1, "band_gap_eV": 0.0, "states_at_fermi_level_per_eV_per_atom": 0.31, "unenhanced_sommerfeld_coefficient_mJ_per_K2_per_mol_of_atoms": 0.72, "density_g_per_cm3": 5.42, "volume_Å3_per_atom": 18.71, "magnetic_order": "none", "dimensions_of_bonding": 3, "is_polar": false, "nearest_neighbours_Å": {"Zr–P": 2.59}, "neighbours": {"Zr": "6 P (3 at 2.59 and 3 at 2.72 Å) and 10 Zr (1 at 3.37, 3 at 3.62 and 6 at 3.71 Å) [ZrP₆ octahedron]", "P1": "6 Zr at 2.59 Å", "P2": "6 Zr at 2.72 Å"}, "lowest_mixture_of_other_formulas": [{"formula": "Zr4P3", "space_group": "I-43d", "share_of_atoms": 0.7, "formation_energy_eV_per_atom": -1.379, "structure_is_by_analogy": true}, {"formula": "ZrP2", "space_group": "Pnma", "share_of_atoms": 0.3, "formation_energy_eV_per_atom": -1.085, "structure_is_from": "the Materials Project"}], "energy_above_that_mixture_meV_per_atom": -266}, "measured": ["Measured: density 5.57 g/cm³ (β, X-ray).", "Measured on ZrP (Fm-3m): volume 18.30 Å³/atom (diffraction)."], "structure": {"cell": {"a": 3.71, "c": 12.558}, "sites": [["Zr", "4f", "1/3", "2/3", 0.616], ["P", "2a", 0, 0, 0], ["P", "2c", "1/3", "2/3", 0.25]], "relaxed_in": "r²SCAN", "before_relaxation": {"source": "a calculated one from the Materials Project", "space_group": "P6_3/mmc", "cell": {"a": 3.709, "c": 12.568}, "sites": [["Zr", "4f", "1/3", "2/3", 0.6158], ["P", "2a", 0, 0, 0], ["P", "2c", "1/3", "2/3", 0.25]]}}, "notes_on_the_results": {"notes": ["Through its 6 P, Zr shares a face with 1 Zr, edges with 9 Zr, and corners with 9 Zr (Zr–P–Zr 134 to 180°).", "Learned potentials relaxed some other structures of this formula and put them higher, and DFT didn't calculate them, so one may still be lower. The nearest is in space group Fm-3m, and is estimated to lie about 35 meV per atom higher.", "The relaxed crystal is itself among the listed phases, one from the Materials Project, and the Materials Project or the COD lists a sample in its space group.", "No lower state came from starting with parallel spins."]}, "run_times": {"relaxation_and_ground_state": ["r²SCAN single point, 4 runs (8 atoms): from 5 s (300 k-points, light settings) to 22 s (676 k-points) on 4 vCPUs (Intel Xeon), summing to 40 s.", "r²SCAN single point (8 atoms, 300 k-points, spin-polarised, light settings): 3 s on one H100 GPU.", "r²SCAN relaxation (8 atoms, 300 k-points, 5 steps): 4 s on 16 vCPUs (AMD EPYC).", "r²SCAN single point with band energies (8 atoms, 484 k-points, bands at 144 k-points): 7 s on 16 vCPUs (Intel Xeon).", "Together these used 5.6 vCPU-minutes and 3 s of an H100."]}}